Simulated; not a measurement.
{"formula": "MnGa2", "space_group": "P4/mmm", "property": "electric field gradients and quadrupole couplings", "method": {"name": "r²SCAN", "program": "dft", "known_error": "In our tests on 74 crystals, none a known magnet or with a U, 83 quadrupole couplings lay typically 10% from the measured ones, but small ones can be far off, and in four salts with nearly degenerate d orbitals Fe's Mössbauer splittings were mostly 1.6 to 3 times too large."}, "notes": ["The gradients are for atoms at rest. Vzz is the tensor's principal value of largest size. A coupling is the size of eQVzz/h, for the isotope's tabulated quadrupole moment Q (Stone, IAEA, INDC(NDS)-0833, 2021).", "The gradients are those of the magnetic state, whose order, uneven filling of the orbitals or slight distortion can give a site a gradient or an asymmetry that the structure's symmetry forbids. Where it makes a site's atoms differ, the largest is given. An NQR line leaves out the hyperfine field of that order, which would split it.", "The remaining notes are on the crystal's structure and ground state.", "r²SCAN can give a metal moments that are too large, or that the real one lacks, and can choose the wrong order."], "caution": "Some of these results are doubtful; see the notes after them.", "values": {"sites": {"Mn": {"Vzz_1e21_V_per_m2": -4.96, "asymmetry": 0.0, "isotope": "55Mn", "quadrupole_coupling_size_MHz": 39.6, "highest_NQR_line_MHz": 11.9}, "Ga": {"Vzz_1e21_V_per_m2": 15.5, "asymmetry": 0.67, "Vzz_axis": "at right angles to c", "isotope": "69Ga", "quadrupole_coupling_size_MHz": 64.1, "highest_NQR_line_MHz": 34.3}}}, "structure": {"cell": {"a": 4.315, "c": 2.627}, "sites": [["Mn", "1a", 0, 0, 0], ["Ga", "2e", 0, 0.5, 0.5]], "relaxed_in": "r²SCAN", "starting_structure": "a calculated one from the Alexandria database"}, "ground_state": {"method": "r²SCAN", "program": "dft", "energy_above_hull_meV_per_atom": 19, "magnetic_order": "antiferromagnetic"}, "notes_on_the_results": {"notes": ["By Löwdin's projections, Ga's p orbital along the axis of Vzz holds 0.53 electrons, and the two across it 0.83 each on average. These counts move charge from anions to cations, so they compare only between sites with like neighbours, and to about 0.03 electron. In our tests such counts followed large changes of a gradient, but not always those of about 10%.", "At Mn, a coarser mesh of k-points may change the gradient by up to a quarter, or by 0.04 × 10²¹ V/m² where it is small."]}, "run_times": {"this_property": ["r²SCAN single point with electric field gradients, 2 runs (6 atoms, spin-polarised): 17 s (1,944 k-points) and 37 s (4,114 k-points) on 16 vCPUs (AMD EPYC).", "r²SCAN single point (6 atoms, 832 k-points, spin-polarised): 33 s on 4 vCPUs (AMD EPYC).", "Together these used 17 vCPU-minutes."]}}